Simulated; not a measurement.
{"formula": "Sc11Nb3O24", "space_group": "P1", "property": "effective masses", "method": {"name": "r²SCAN without spin–orbit coupling or phonons, as the bare bands' conductivity masses, averaged over each edge's carriers at 300 K", "program": "The DFT code and BoltzTraP2 26.3.1"}, "notes": ["A carrier's mass is the harmonic mean over directions.", "The distance to the next band is the least at one k-point, among the states within 0.1 eV of the edge.", "A density-of-states mass gives the effective density of states at 300 K, and can lie under the conductivity mass where a band isn't parabolic.", "Coordinates of k are in the reciprocal axes of the conventional cell.", "The remaining notes are on the crystal's structure and ground state.", "In a wide-gap oxide of Ti, V, Nb, Ta, Mo or W, the gap in r²SCAN is typically 0 to 15% below the measured edge of absorption, by our tests."], "caution": "Some of these results are doubtful; see the notes after them.", "values": {"electron_mass_mₑ": 12, "electron_masses_by_direction_mₑ": {"at 7° from b": 7.1, "at 12° from c": 14, "normal to the bc plane": 23}, "electron_density_of_states_mass_mₑ": 7.5, "effective_density_of_conduction_states_at_300_K_per_cm3": 5.1e+20, "conduction_bottom_at": "zone-boundary point k = (0.5, 0, 0.5)", "distance_to_the_next_conduction_band_eV": 0.01, "hole_mass_mₑ": 3.7, "hole_masses_by_direction_mₑ": {"at 13° from a": 1.8, "at 35° from the normal to the ab plane": 6.9, "at 19° from the normal to the ac plane": 10}, "hole_density_of_states_mass_mₑ": 4.1, "effective_density_of_valence_states_at_300_K_per_cm3": 2.1e+20, "valence_top_at": "Γ", "distance_to_the_next_valence_band_eV": 0.02}, "structure": {"cell": {"a": 7.866, "b": 7.887, "c": 7.921, "alpha": 71.33, "beta": 72.25, "gamma": 72.31}, "sites": [["Sc", "1a", 0, 0, 0], ["Sc", "1a", 0.02, 0.7955, 0.6767], ["Sc", "1a", 0.1776, 0.3567, 0.8835], ["Sc", "1a", 0.2123, 0.1602, 0.5556], ["Sc", "1a", 0.3159, 0.971, 0.2177], ["Sc", "1a", 0.4994, 0.4954, 0.4864], ["Sc", "1a", 0.5347, 0.2833, 0.176], ["Sc", "1a", 0.6789, 0.8613, 0.3817], ["Sc", "1a", 0.7099, 0.6495, 0.0634], ["Sc", "1a", 0.8231, 0.4649, 0.7112], ["Sc", "1a", 0.8914, 0.1789, 0.3511], ["Nb", "1a", 0.0995, 0.5815, 0.2858], ["Nb", "1a", 0.3928, 0.6759, 0.8419], ["Nb", "1a", 0.6062, 0.0791, 0.7762], ["O", "1a", 0.0194, 0.2416, 0.7842], ["O", "1a", 0.0208, 0.3498, 0.4033], ["O", "1a", 0.0982, 0.1642, 0.1095], ["O", "1a", 0.1123, 0.9897, 0.4583], ["O", "1a", 0.1904, 0.8041, 0.1544], ["O", "1a", 0.2032, 0.8935, 0.7818], ["O", "1a", 0.2502, 0.5063, 0.0333], ["O", "1a", 0.2794, 0.5882, 0.6887], ["O", "1a", 0.3298, 0.4332, 0.3643], ["O", "1a", 0.3787, 0.2137, 0.6912], ["O", "1a", 0.4371, 0.0641, 0.3713], ["O", "1a", 0.4749, 0.1511, 0.0073], ["O", "1a", 0.52, 0.7443, 0.285], ["O", "1a", 0.5157, 0.8382, 0.8952], ["O", "1a", 0.588, 0.6626, 0.6169], ["O", "1a", 0.6056, 0.4887, 0.9466], ["O", "1a", 0.6918, 0.3027, 0.6441], ["O", "1a", 0.6911, 0.4024, 0.2686], ["O", "1a", 0.742, 0.9841, 0.5552], ["O", "1a", 0.7774, 0.0793, 0.1919], ["O", "1a", 0.8303, 0.9384, 0.8685], ["O", "1a", 0.8809, 0.7072, 0.1903], ["O", "1a", 0.9333, 0.5636, 0.8676], ["O", "1a", 0.9698, 0.6586, 0.5079]], "relaxed_in": "r²SCAN", "starting_structure": "a calculated one from the Materials Project"}, "ground_state": {"method": "r²SCAN", "program": "dft", "energy_above_hull_meV_per_atom": 8, "magnetic_order": "none"}, "notes_on_the_results": {"on_the_method": {"known_error": "We have no test on bands as narrow as its electrons' and holes', whose masses depend strongly on the functional, and whose real carriers often hop as small polarons."}}, "run_times": {"this_property": ["r²SCAN single point with band energies, 5 runs (38 atoms, 3×3×3 k-mesh): from 52 s (bands at 121 k-points) to 2.5 min (bands at 320 k-points) on 16 vCPUs (AMD EPYC), summing to 8.6 min.", "BoltzTraP2, band interpolation and Boltzmann transport (38 atoms, 13 bands, 457 irreducible k-points): 8 s on 4 vCPUs (Intel Xeon).", "Together these used 2.3 vCPU-hours."]}}